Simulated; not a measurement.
{"formula": "Na6TlF12", "space_group": "R-3", "property": "magnetic ordering temperature, exchange couplings and magnons", "method": {"name": "r²SCAN linear response, with a classical Monte Carlo", "program": "The DFT code and UppASD 6.0.2", "known_error": "Our tests had too few crystals with such spins to give its error."}, "notes": ["The spins are turned slightly, with all the electrons free to relax, and the energy is mapped on E = −Σ J e·e over pairs of unit vectors, so a positive J favours parallel spins.", "The response is on a k-mesh of 100 points, with 202 empty bands and a smearing of 0.05 eV.", "The Curie–Weiss temperature is much rougher than an ordering temperature, and can have the wrong sign where couplings compete.", "With the same couplings, quantum spins S would have mean-field and Curie–Weiss temperatures (S + 1)/S times as large as these classical ones.", "An element's sites are numbered as they come in the structure.", "The values leave out spin–orbit coupling.", "The remaining notes are on the crystal's structure and ground state.", "Where the moments lie on non-metals, the gap in r²SCAN can be far narrower than a hybrid functional's.", "r²SCAN can choose the wrong magnetic order, or give one to a crystal that really has none."], "caution": "Some of these results are doubtful; see the notes after them.", "values": {"curie_temperature_K": null}, "structure": {"cell": {"a": 10.139, "c": 9.113}, "sites": [["Na", "18f", 0.0582, 0.4733, 0.3205], ["Tl", "3a", 0, 0, 0], ["F", "18f", 0.0408, 0.2057, 0.8889], ["F", "18f", 0.0823, 0.2466, 0.3871]], "relaxed_in": "r²SCAN", "starting_structure": "a calculated one from the Alexandria database"}, "ground_state": {"method": "r²SCAN", "program": "dft", "energy_above_hull_meV_per_atom": 35, "magnetic_order": "ferromagnetic"}, "notes_on_the_results": {"notes": ["None of the figures below is given as a value, since its spins lie on molecules or small clusters, whose atoms turn together, and the model takes each atom for a spin of its own.", "In this calculation it is an insulator. Its spins are F2 0.50 μB, with what they induce around them.", "The chief couplings in meV, each with the first atom's number of such neighbours: F2–F2 +347.0 (1 at 1.99 Å), +4.5 (2 at 3.02 Å), +0.15 (2 at 3.82 Å), −3.2 (2 at 3.98 Å).", "All of one atom's couplings add up to: F2 +349 meV. The model fades them out between 7 and 14 Å, and each sum is of the faded ones, though the chief couplings are given whole.", "In the model this order is stable against every small turn, so no spiral, canting or other order lies lower.", "In a classical Monte Carlo (UppASD) it is disordered even at a twenty-fifth of the 1350 K of mean field, so no ordering temperature or magnons are given. Its couplings of over a twentieth of the strongest join the spins only into small groups. The Curie–Weiss temperature is +1350 K for these classical spins."]}, "run_times": {"this_property": ["r²SCAN single point with exchange couplings (19 atoms, 100 k-points, spin-polarised): 7.0 min on 16 vCPUs (Intel Xeon).", "UppASD, classical Heisenberg Monte Carlo temperature scan with the model's ground state and spin waves (6 spins and 786 couplings per cell, supercells of some thousands of spins): 6 s on 16 vCPUs (AMD EPYC).", "Together these used 1.9 vCPU-hours."]}}